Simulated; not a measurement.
{"material": "amorphous Zr₀.₇Ti₀.₃O₂ on GaN", "family": "amorphous insulators on GaN and silicon carbide", "design": {"channel": "GaN", "host": "Zr", "guest": "Ti", "share": 0.3, "nitrogen": 0}, "what": "one cell of amorphous Zr₀.₇Ti₀.₃O₂", "formula": "Ti10Zr23O66", "method": "Quenched from the melt with the learned potential PET-MAD, which also gave the vibrations, and relaxed with its cell in r²SCAN (our DFT code). The gap with vibrations is from one snapshot, so its difference from the gap at rest is noisy. A gap is at Γ. It passes over one filled level for every 20 anions, and up to as many empty ones that are spread over fewer than ten atoms. The optical permittivity is from r²SCAN in VASP.", "check_against_measurements": {"summary": "Barriers for holes were compared with 18 photoemission values from three groups, mostly of simple oxides on GaN. A change of insulator within one group's values was 0.63 eV off, against 1.03 eV for predicting no change, but among the metal oxides alone it was hardly better than predicting no change. Barriers for electrons failed the same check (1.6 eV off, no better than no change), and oxynitrides, the interface's own dipole and the other properties are unchecked.", "properties": {"barrier for holes": {"bar": "missed, with an error in a change of 0.63 eV, where 0.5 was allowed and predicting no change gives 1.03", "least_change_taken_as_resolved": "0.65 eV"}}, "failed": {"barrier for electrons": "an error in a change of 1.63 eV, against a bar of 0.50 and 1.60 for predicting no change"}}, "known_limit": "Against 12 measured cases on GaN and SiC, ten of this method's conduction edges were within about 0.8 eV, as often high as low. MgO's was about 3 eV too low, and that of an oxide of Al and Ti 1.5 eV too high. So a change in the barrier for electrons between insulators was no better than predicting none.", "caveats": ["By our own rule, a cell is partly crystallised if its cations' strongest Bragg peak is over half a perfect crystal's. Glassy ones have 0.15 to 0.4 of it, and some lie between.", "The hybrid's gaps of these glasses can miss those of real films by about 2 eV either way. Silica's is 9.9 eV against a measured 8.9 (Afanas'ev and Stesmans, 2000), and MgO's barriers on GaN are 2.3 eV for holes and 0.1 for electrons, against a measured 1.2 and 2.8 (Supardan and colleagues, 2019)."], "quench_ps": 14.1, "partly_crystallised": false, "density_g_cm3": 5.026, "optical_permittivity_zz": 4.919, "gap_ev": {"r2scan": 3.675, "hse06": 4.908, "dielectric_dependent_pbe0": 5.218, "dielectric_dependent_pbe0_with_vibrations": 4.867}, "cations": {"Ti": {"anions_around": 5.8, "median_bond_angstrom": 1.933}, "Zr": {"anions_around": 6.87, "median_bond_angstrom": 2.155}}, "largest_force_left_ev_angstrom": 0.029, "structure_from_learned_potential": {"lattice_angstrom": [[10.626, 0.0, 0.0], [0.0, 10.626, 0.0], [0.0, 0.0, 10.626]], "sites_fractional": [["O", 0.0725, 0.559, 0.1751], ["Ti", 0.2069, 0.8248, 0.5186], ["Zr", 0.748, 0.4383, 0.4127], ["O", 0.7205, 0.2284, 0.958], ["O", 0.1031, 0.6943, 0.4849], ["O", 0.3669, 0.758, 0.4945], ["O", 0.3893, 0.5304, 0.3601], ["Ti", 0.3122, 0.8825, 0.1916], ["O", 0.2752, 0.5687, 0.6552], ["O", 0.355, 0.7231, 0.8809], ["Zr", 0.3109, 0.0193, 0.7299], ["O", 0.446, 0.9246, 0.2922], ["O", 0.412, 0.1176, 0.8784], ["O", 0.9465, 0.1291, 0.9453], ["O", 0.8732, 0.0875, 0.4505], ["Zr", 0.2117, 0.5979, 0.3172], ["O", 0.0937, 0.9606, 0.483], ["O", 0.5783, 0.3234, 0.3658], ["Zr", 0.3872, 0.5622, 0.0077], ["O", 0.8935, 0.8479, 0.3981], ["O", 0.5447, 0.1146, 0.5103], ["Zr", 0.6053, 0.9377, 0.148], ["O", 0.0212, 0.3785, 0.9259], ["O", 0.7136, 0.7331, 0.8046], ["Zr", 0.7038, 0.5777, 0.0812], ["O", 0.6618, 0.9401, 0.3726], ["O", 0.2824, 0.446, 0.1555], ["O", 0.0301, 0.2964, 0.167], ["Zr", 0.5271, 0.2953, 0.9355], ["O", 0.1446, 0.476, 0.4419], ["Ti", 0.1161, 0.6805, 0.058], ["Zr", 0.4291, 0.3544, 0.2553], ["O", 0.3224, 0.9947, 0.5282], ["O", 0.0005, 0.0846, 0.6836], ["O", 0.8085, 0.4118, 0.0741], ["O", 0.6275, 0.4882, 0.5722], ["O", 0.0805, 0.7782, 0.9116], ["Zr", 0.45, 0.5859, 0.5509], ["O", 0.8902, 0.9035, 0.8728], ["O", 0.101, 0.2166, 0.4742], ["O", 0.4255, 0.2113, 0.1056], ["Zr", 0.9841, 0.5693, 0.5754], ["Ti", 0.5592, 0.2788, 0.5872], ["O", 0.6549, 0.4742, 0.8751], ["O", 0.7098, 0.7816, 0.1694], ["Zr", 0.0274, 0.9309, 0.2942], ["Ti", 0.9108, 0.7256, 0.8274], ["O", 0.2509, 0.1917, 0.6809], ["Zr", 0.9268, 0.2376, 0.5688], ["Zr", 0.2286, 0.3551, 0.5606], ["O", 0.5347, 0.4409, 0.1008], ["Zr", 0.7798, 0.0691, 0.8409], ["O", 0.9114, 0.7656, 0.6501], ["O", 0.6886, 0.1061, 0.1868], ["Zr", 0.8491, 0.2235, 0.1275], ["O", 0.0726, 0.3594, 0.6741], ["O", 0.8653, 0.6211, 0.9645], ["O", 0.4172, 0.3863, 0.5832], ["O", 0.7322, 0.269, 0.5359], ["O", 0.2033, 0.2504, 0.9832], ["Zr", 0.8398, 0.4027, 0.8782], ["Ti", 0.1204, 0.3931, 0.0753], ["O", 0.5947, 0.7358, 0.4867], ["Zr", 0.0815, 0.2185, 0.8162], ["O", 0.9489, 0.0437, 0.1654], ["Ti", 0.307, 0.1167, 0.0114], ["O", 0.5767, 0.2494, 0.7485], ["Zr", 0.5041, 0.9108, 0.495], ["Ti", 0.6693, 0.5773, 0.7345], ["O", 0.5522, 0.6704, 0.0058], ["Ti", 0.2152, 0.6698, 0.7817], ["Zr", 0.0325, 0.9593, 0.9938], ["Zr", 0.9124, 0.9414, 0.585], ["O", 0.3216, 0.2531, 0.3889], ["O", 0.0273, 0.817, 0.1386], ["O", 0.7006, 0.5648, 0.2717], ["O", 0.8322, 0.6136, 0.4633], ["Zr", 0.7372, 0.7454, 0.3622], ["O", 0.8074, 0.2844, 0.3], ["O", 0.2795, 0.7036, 0.1313], ["Zr", 0.5367, 0.8092, 0.8615], ["O", 0.8654, 0.2558, 0.7583], ["O", 0.1921, 0.5614, 0.9487], ["O", 0.2039, 0.8046, 0.3177], ["O", 0.218, 0.9721, 0.0722], ["Ti", 0.2257, 0.1108, 0.4269], ["O", 0.9196, 0.408, 0.4891], ["O", 0.1724, 0.0427, 0.8651], ["O", 0.8395, 0.5262, 0.7205], ["O", 0.4783, 0.9175, 0.7066], ["O", 0.2044, 0.0377, 0.2801], ["O", 0.4025, 0.4206, 0.8881], ["O", 0.214, 0.8361, 0.6944], ["Zr", 0.6978, 0.1366, 0.3829], ["O", 0.5127, 0.6531, 0.7184], ["O", 0.651, 0.9586, 0.9473], ["O", 0.0496, 0.6182, 0.7541], ["O", 0.7535, 0.0048, 0.6691], ["O", 0.4419, 0.9033, 0.0567]]}, "structure_after_r2scan": {"lattice_angstrom": [[10.879, -0.148, 0.279], [-0.148, 10.483, -0.193], [0.279, -0.193, 10.538]], "sites_fractional": [["O", 0.0737, 0.568, 0.1812], ["Ti", 0.2117, 0.824, 0.5167], ["Zr", 0.7517, 0.4358, 0.4105], ["O", 0.7159, 0.2229, 0.9549], ["O", 0.1063, 0.6931, 0.481], ["O", 0.3722, 0.7553, 0.5099], ["O", 0.3912, 0.5306, 0.3632], ["Ti", 0.3183, 0.8905, 0.192], ["O", 0.2741, 0.564, 0.6574], ["O", 0.3508, 0.7215, 0.8766], ["Zr", 0.3092, 0.0197, 0.7303], ["O", 0.4536, 0.9279, 0.2899], ["O", 0.4054, 0.1213, 0.8756], ["O", 0.9435, 0.1307, 0.9463], ["O", 0.8818, 0.0819, 0.4424], ["Zr", 0.2187, 0.5946, 0.3157], ["O", 0.0969, 0.9577, 0.4876], ["O", 0.5792, 0.3222, 0.3631], ["Zr", 0.3821, 0.5624, 0.005], ["O", 0.8982, 0.8434, 0.3947], ["O", 0.5464, 0.1129, 0.5059], ["Zr", 0.6066, 0.9295, 0.1453], ["O", 0.0134, 0.3792, 0.9288], ["O", 0.7123, 0.731, 0.8035], ["Zr", 0.6897, 0.5776, 0.0817], ["O", 0.6668, 0.9325, 0.3709], ["O", 0.2801, 0.4521, 0.1595], ["O", 0.0209, 0.3066, 0.1646], ["Zr", 0.5302, 0.2952, 0.9324], ["O", 0.1485, 0.4717, 0.4427], ["Ti", 0.1212, 0.6898, 0.0669], ["Zr", 0.4349, 0.3595, 0.2608], ["O", 0.3248, 0.9915, 0.528], ["O", 0.989, 0.0818, 0.6876], ["O", 0.7988, 0.4134, 0.0751], ["O", 0.6286, 0.4834, 0.5712], ["O", 0.0772, 0.7752, 0.9197], ["Zr", 0.4549, 0.5864, 0.554], ["O", 0.8936, 0.8998, 0.8813], ["O", 0.1013, 0.2118, 0.4727], ["O", 0.4189, 0.2176, 0.1061], ["Zr", 0.981, 0.5723, 0.57], ["Ti", 0.5579, 0.2834, 0.5819], ["O", 0.6552, 0.4684, 0.8794], ["O", 0.7093, 0.773, 0.1653], ["Zr", 0.019, 0.9611, 0.3027], ["Ti", 0.9089, 0.7228, 0.8293], ["O", 0.2444, 0.1892, 0.6732], ["Zr", 0.9262, 0.2397, 0.5667], ["Zr", 0.2297, 0.3631, 0.5633], ["O", 0.5302, 0.4459, 0.102], ["Zr", 0.7868, 0.0646, 0.8404], ["O", 0.9151, 0.7616, 0.6509], ["O", 0.6922, 0.0993, 0.1838], ["Zr", 0.8447, 0.2278, 0.1178], ["O", 0.0684, 0.3565, 0.6736], ["O", 0.8542, 0.6174, 0.9602], ["O", 0.4176, 0.3866, 0.5837], ["O", 0.7333, 0.2652, 0.5328], ["O", 0.1971, 0.2596, 0.9779], ["Zr", 0.8414, 0.4097, 0.8779], ["Ti", 0.117, 0.4009, 0.0733], ["O", 0.5954, 0.731, 0.4861], ["Zr", 0.0763, 0.2183, 0.8129], ["O", 0.9493, 0.0545, 0.1647], ["Ti", 0.2994, 0.1316, 0.0128], ["O", 0.5709, 0.2542, 0.7423], ["Zr", 0.5048, 0.9076, 0.4968], ["Ti", 0.6686, 0.5723, 0.7379], ["O", 0.5449, 0.671, 0.0028], ["Ti", 0.21, 0.6706, 0.786], ["Zr", 0.036, 0.9626, 0.9958], ["Zr", 0.9122, 0.9344, 0.5831], ["O", 0.3238, 0.2539, 0.3938], ["O", 0.0441, 0.8336, 0.1537], ["O", 0.6979, 0.5599, 0.2741], ["O", 0.8329, 0.6132, 0.4601], ["Zr", 0.7404, 0.7414, 0.3594], ["O", 0.8091, 0.2796, 0.2986], ["O", 0.2798, 0.7105, 0.1254], ["Zr", 0.5319, 0.8105, 0.8607], ["O", 0.8593, 0.2561, 0.7558], ["O", 0.1889, 0.5607, 0.9502], ["O", 0.2387, 0.798, 0.3283], ["O", 0.2282, 0.9779, 0.0637], ["Ti", 0.2296, 0.1104, 0.4369], ["O", 0.9206, 0.4067, 0.4846], ["O", 0.1629, 0.0447, 0.8616], ["O", 0.836, 0.5262, 0.7175], ["O", 0.4746, 0.9178, 0.7055], ["O", 0.2094, 0.0338, 0.2833], ["O", 0.4053, 0.4149, 0.889], ["O", 0.213, 0.8353, 0.6979], ["Zr", 0.704, 0.1293, 0.3819], ["O", 0.5158, 0.6464, 0.7249], ["O", 0.652, 0.9551, 0.9442], ["O", 0.0461, 0.6167, 0.752], ["O", 0.7536, 0.994, 0.6685], ["O", 0.4473, 0.8976, 0.0544]]}, "run_times": ["r²SCAN and HSE06 on the channel's crystal in our DFT code (4 atoms): 11 s on 16 vCPUs (Intel Xeon).", "melt, quench and vibrations of the glass with PET-MAD, 6 runs (99 atoms): 1,515 to 1,631 s each on 4 vCPUs (AMD EPYC).", "r²SCAN relaxation of the glass in our DFT code, 6 runs (99 atoms): 95 to 451 s each on 16 vCPUs (AMD EPYC, Intel Xeon).", "levels of the glass in our DFT code, once with HSE06 and twice with dielectric-dependent PBE0, 6 runs (99 atoms): 178 to 382 s each on 16 vCPUs (AMD EPYC, Intel Xeon).", "melt and quench of the insulator on the channel with PET-MAD, 10 runs (285 atoms): 731 to 1,541 s each on 16 vCPUs (AMD EPYC, Intel Xeon).", "r²SCAN relaxation of the stack in our DFT code, 10 runs (375 atoms): 369 to 845 s each on 16 vCPUs (AMD EPYC, Intel Xeon)."]}